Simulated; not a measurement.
{"formula": "Li4CuNpO6", "space_group": "C2", "property": "band gap", "method": {"name": "HSE06, without phonons or spin–orbit coupling", "program": "dft", "known_error": "We have no test on such magnets, and in our tests on four magnetic dioxides of actinides HSE06 missed the measured gap by 0.3 eV on average."}, "notes": ["Whether the gap is direct is judged in the zone of the magnetic cell, which is twice as large as the crystal's primitive cell and folds its bands.", "Excitations within a partly filled d shell can absorb light far below this gap.", "Spin–orbit coupling, which is left out, splits a partly filled f shell, and may change this gap markedly.", "The remaining notes are on the crystal's structure and ground state.", "A partly filled 5f shell has several states in r²SCAN, and a calculation can end in one that is up to 0.1 eV per atom above the lowest, with another gap and another ranking of the magnetic orders.", "The ground state's moments on neptunium are the spins alone, without the orbital moments that spin–orbit coupling brings. The real moments on neptunium, and their order, may be quite different, or they may vanish.", "r²SCAN puts the filled 5f levels of neptunium too high and the empty ones too low, so the real gap may be much wider than r²SCAN's, as it was by 1.5 to 2 eV in our tests of three dioxides.", "r²SCAN can choose the wrong magnetic order, or give one to a crystal that really has none."], "values": {"band_gap_eV": 2.99, "gap_type": "direct", "least_direct_gap_eV": 2.99, "band_gap_with_spin_orbit_eV": null}, "structure": {"cell": {"a": 5.121, "b": 9.269, "c": 5.107, "beta": 106.14}, "sites": [["Li", "2a", 0, 0, 0], ["Li", "2a", 0, 0.3004, 0], ["Li", "2a", 0, 0.6859, 0], ["Li", "2b", 0, 0.1691, 0.5], ["Cu", "2b", 0, 0.8262, 0.5], ["Np", "2b", 0, 0.5003, 0.5], ["O", "4c", 0.2411, 0.4983, 0.258], ["O", "4c", 0.2451, 0.8358, 0.2672], ["O", "4c", 0.2549, 0.158, 0.2543]], "relaxed_in": "r²SCAN", "starting_structure": "a calculated one from the Open Quantum Materials Database"}, "ground_state": {"method": "r²SCAN", "program": "dft", "energy_above_hull_meV_per_atom": 50, "band_gap_eV": 0.88, "band_gap_with_spin_orbit_eV": 0.86, "magnetic_order": "antiferromagnetic"}, "notes_on_the_results": {"notes": ["HSE06 with spin–orbit coupling isn't set up here for magnets. The change that the coupling makes in r²SCAN would leave a gap of 2.98 eV, but what it does to this partly filled shell there needn't hold in HSE06."]}, "run_times": {"this_property": ["HSE06 single point with band energies, 2 runs (24 atoms, 30 k-points, bands at 4 k-points, spin-polarised): 6.2 min each on 16 vCPUs (Intel Xeon).", "PBEsol+U single point, 2 runs (24 atoms, 12 k-points, spin-polarised): 32 to 39 s each on 4 vCPUs (Intel Xeon).", "PBEsol+U search for the lowest filling of the orbitals (24 atoms, 12 k-points, spin-polarised, light settings): 41 s on 4 vCPUs (Intel Xeon).", "Together these used 3.4 vCPU-hours."]}}